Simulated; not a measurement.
{"formula": "PbVO2(SeO3)F", "space_group": "Pbca", "property": "an insulator's quasiparticle gap, as photoemission measures it", "method": {"name": "G₀W₀, starting from the crystal as relaxed in r²SCAN", "program": "dft", "settings": {"start": "HSE06"}, "as_run": ["G₀W₀ from HSE06, by the DFT code, on the structure that r²SCAN relaxed in the DFT code, with the screening's full dependence on frequency and without spin–orbit coupling or phonons."], "by_quantity": ["band gap, least direct gap: G₀W₀ from HSE06"], "in_general": "One step of many-body perturbation theory corrects a starting functional's band edges for screened exchange and correlation. Excitons, phonons and spin–orbit coupling, which usually lower absorption edges, are left out. Started from r²SCAN it averaged 0.1 eV above 24 simple solids' measured gaps, and started from HSE06 0.3, scattering by 0.2. Those tests extrapolated the basis, where this calculation takes the DFT code's correction for it, and their errors needn't hold where compact d or f levels form a band edge. The DFT code calculates the quasiparticle levels. Our own scripts extrapolate them in k-points, apply the DFT code's correction for the incomplete basis, interpolate the corrections onto the crystal's denser bands, and for heavy atoms may estimate spin–orbit coupling from its effect in r²SCAN."}, "notes": ["G₀W₀ from HSE06, by the DFT code, on the structure that r²SCAN relaxed in the DFT code, with the screening's full dependence on frequency and without spin–orbit coupling or phonons."], "caution": "Some of these results are doubtful; see the notes after them.", "structure": {"cell": {"a": 8.159, "b": 12.974, "c": 9.848}, "sites": [["Pb", "8c", 0.1463, 0.1744, 0.2387], ["V", "8c", 0.0821, 0.5969, 0.9492], ["Se", "8c", 0.1733, 0.5884, 0.5517], ["O", "8c", 0.0463, 0.016, 0.3732], ["O", "8c", 0.1323, 0.6074, 0.3873], ["O", "8c", 0.139, 0.1515, 0.5669], ["O", "8c", 0.1766, 0.6676, 0.8386], ["O", "8c", 0.2313, 0.0409, 0.055], ["F", "8c", 0.0974, 0.7011, 0.0999]], "relaxed_in": "r²SCAN", "starting_structure": "a measured one from the Crystallography Open Database"}, "values": {"band_gap_by_G₀W₀_from_HSE06_in_eV": 5.02, "least_direct_gap_by_G₀W₀_from_HSE06_in_eV": 5.02, "excess_of_the_least_direct_gap_over_the_band_gap_by_G₀W₀_from_HSE06_in_eV": 0}, "notes_on_the_results": {"notes": ["Band gap by G₀W₀: 5.02 eV, direct, at Γ. Other k-points, in another valley or along a flat band, lie so near an edge in energy that whether the gap is direct is too close to tell. Taken at face value, the conduction band is about as high at the zone-boundary point k = (0, 0, 0.5) as at Γ. Here k is in the reciprocal axes of the conventional cell.", "In HSE06, G₀W₀'s two edge states lie 4.05 eV apart. With bare exact exchange in place of HSE06's exchange and correlation they would lie 13.4 eV apart, so screening takes back 8.4 eV. The quasiparticles' weights Z are 0.80 at the top and 0.76 at the bottom.", "Convergence: 8 k-points, with the screening and the empty bands cut off at 100 eV, give an unconverged 5.23 eV between the final edge states. Extrapolating the mesh, from 4 and 8 points, changes that by −0.01 eV. The DFT code's own correction for the incomplete basis, taken from two further runs on that finer mesh, one without it and one with it and with the program's own choice of bands and screening cutoff, changes those states' separation by −0.21 eV. The numerical error is about ±0.25 eV, mostly from the basis. That error's share from the basis isn't measured for this crystal, but is taken as 40% of the correction, and at least 0.25 eV.", "The compact d levels of V converge very slowly with the basis in GW, so where they form a band edge, the gap rests on the DFT code's correction for that basis, and may be off by a few tenths of an eV. But its accuracy isn't established for V, where the error may be larger. Spin–orbit coupling narrows r²SCAN's gap by 0.04 eV."], "on_the_method": {"caveats": ["The compact d levels of V converge very slowly with the basis in GW, so where they form a band edge, the gap rests on the DFT code's correction for that basis, and may be off by a few tenths of an eV. But its accuracy isn't established for V, where the error may be larger.", "The numerical error is about ±0.25 eV, mostly from the basis. That error's share from the basis isn't measured for this crystal, but is taken as 40% of the correction, and at least 0.25 eV."], "uncertainty_of_the_calculation": {"band gap": "0.25 eV"}}}, "run_times": {"this_calculation": ["G₀W₀@HSE06 quasiparticle energies with their ground state, 2 runs (72 atoms, 2,687 bands, 100 eV screening cutoff): 2.8 min (4 k-points) and 5.8 min (8 k-points) on 60 vCPUs (AMD EPYC).", "G₀W₀@HSE06 quasiparticle energies without the basis correction, with their ground state (72 atoms, 8 k-points, 2,687 bands, 100 eV screening cutoff): 14 min on 60 vCPUs (Intel Xeon).", "G₀W₀@HSE06 quasiparticle energies with the basis correction, with their ground state (72 atoms, 8 k-points, 1,704 bands, 100 eV screening cutoff): 9.2 min on 60 vCPUs (Intel Xeon).", "r²SCAN single point with band energies, 2 runs (72 atoms, 12 k-points, bands at 1 k-point): 23 s each on 16 vCPUs (Intel Xeon).", "r²SCAN+SOC single point with band energies (72 atoms, 12 k-points, with a search for the band edges over many further k-points): 1.9 min on 16 vCPUs (Intel Xeon).", "Together these used 33 vCPU-hours."]}}